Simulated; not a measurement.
{"material": "amorphous SiO₂/largely crystalline HfO₂ with an oxide layer of 75% Ho and 25% U", "family": "dipole layers between amorphous silica and largely crystalline hafnia", "design": {"dopant": "U", "codopant": "Ho", "share": 75}, "added_cations_1e14_per_cm2": {"Ho": 5.44, "U": 1.81}, "method": "Learned potentials made this structure. NEP89 quenched the two films, and PET-MAD relaxed them, and then, with every mass set to 25 u, melted the middle of the stack at 5000 K, held it at 3200 K for 4.5 ps, cooled it to 1400 K in 9 ps and then to 100 K, and relaxed it. r²SCAN in our DFT code at 500 eV (PAW, Γ point, dipole correction) then relaxed it for up to 12 steps, towards 0.12 eV/Å. Atoms tagged 0 stayed where the potentials put them, and those tagged 2 moved as one body. The undoped stacks' and crystalline oxides' values were calculated beforehand in our DFT code, with the same PAW files. A threshold shift is the vacuum step of a blank, which is the same stack with a layer of HfO₂, less this stack's. The learned potential is poor for open 4f shells, so it melted Y in place of Ho, and only the DFT relaxation tells the two apart. There Ho is trivalent, with its 4f electrons held in the core, so their levels are left out of the gap.", "check_against_measurements": "This method missed its check: for six elements, differences between mean shifts were 0.32 V off, where 0.25 was allowed and predicting no change gives 0.44. That supports a large change's direction, and not its size. The other quantities are unchecked. No measured shift was compared for Ho. No measured shift was compared for U.", "limits": "There is no silicon channel, gate metal or fixed charge, and the layer was put at the interface by hand. The potentials have no explicit long-range electrostatics. PET-MAD's energies favour large dipoles more than r²SCAN's do, so it probably exaggerates differences between layers. The slab's free faces can set its gap. The melt's height is fixed by an assumed volume for each oxide, which the added thickness mostly repeats.", "note": "This is one small glass. Its step scatters from glass to glass by 0.6 to 1.2 V, depending on the layer, so only the mean of many is a prediction. A state's shares are as our DFT code divides it among the atoms, and another division would give other shares.", "caution": "Some of these results are doubtful; see the notes after them.", "zero_of_the_shifts": "The blank only adds HfO₂ to HfO₂, which should shift nothing, yet its vacuum step lies 0.26 ± 0.05 V from that of the stack with no layer, for an unknown cause. So the zero of these shifts is unsure by about that much, and those from the blank were mostly more negative than the measured ones. This layer's mean shift is negative from the blank and positive from the stack with no layer, so the calculation doesn't show which way it moves a threshold.", "threshold_shift_of_all_cells_V": {"mean": -0.225, "standard_error": 0.073, "cells": 126, "mean_from_the_stack_with_no_layer": 0.042}, "r2SCAN": {"vacuum_step_hafnia_less_silica_eV": -1.799, "slab_gap_eV": 1.556, "highest_filled_state_shares": {"Si": 0.0, "O": 0.93, "Hf": 0.0, "U": 0.01, "Ho": 0.05}, "lowest_empty_state_shares": {"Si": 0.0, "O": 0.1, "Hf": 0.0, "U": 0.9, "Ho": 0.0}, "threshold_shift_V": -0.506, "largest_force_left_eV_per_angstrom": 0.054, "dopants": {"Ho": {"effective_coordination_number": 5.05, "oxygen_bond_angstrom": 2.227, "share_of_its_oxygens_on_Si": 0.54, "share_of_its_oxygens_on_Hf": 0.35}, "U": {"effective_coordination_number": 5.34, "oxygen_bond_angstrom": 2.062, "share_of_its_oxygens_on_Si": 0.5, "share_of_its_oxygens_on_Hf": 0.33}}, "Si_O_Si_bridges": 40, "oxygens_on_one_Si": 16, "O_O_bonds": 0}, "structure_from_the_learned_potentials": {"cell_angstrom": [10.5, 10.5, 30.0], "elements": "Si O Si Si Si O O Si O O Si O O O O O Si O Si O O O O Si O Si Si O O O O Si O O O Si Si Si O O O Si Si Si Si O Si O O O O O O Si O O Si O O O O O O O O O Si O O Si O O Hf Hf O O O O Hf O Hf O O O O O O O Hf O O O O Hf Hf O O O Hf Hf O O Hf Hf O O O Hf O O O O O O O Hf Hf O Hf O O O O O O O O Hf O Hf O Hf Hf O O Hf O Hf O Hf O Hf Hf O U O O O Ho O Ho O U O Ho O Ho O O O O O Ho O O Ho O", "tags": "00010100000110000111010101100011010000111011011010101100001101001110101121222121112211121121222212212221221122112221221111221112121121122122111111111111111111111111111", "positions_angstrom": [[4.517, 4.554, 6.403], [3.075, 4.313, 7.097], [4.161, 9.939, 6.421], [5.636, 5.558, 11.391], [8.043, 7.101, 6.486], [3.186, 3.295, 14.245], [4.951, 3.144, 5.747], [3.866, 0.668, 8.901], [1.1, 3.578, 8.763], [8.564, 9.489, 8.852], [5.426, 1.963, 6.764], [5.528, 4.067, 14.65], [6.76, 4.539, 12.036], [9.339, 2.092, 8.492], [1.422, 2.11, 6.656], [8.844, 5.83, 5.89], [1.598, 0.598, 7.237], [6.661, 1.481, 13.078], [2.221, 2.118, 13.593], [4.298, 4.724, 11.638], [9.036, 8.365, 6.548], [5.886, 6.921, 12.305], [6.899, 2.22, 7.329], [8.167, 1.287, 12.552], [2.257, 0.732, 8.715], [6.128, 8.553, 12.352], [8.505, 9.731, 10.508], [7.51, 6.721, 7.984], [4.508, 1.939, 8.118], [8.569, 0.456, 6.595], [8.242, 0.784, 10.987], [0.688, 8.983, 12.151], [5.689, 4.797, 7.51], [10.491, 4.923, 12.88], [2.621, 10.382, 6.201], [6.006, 6.187, 8.283], [9.541, 4.578, 6.605], [8.461, 1.982, 7.11], [4.673, 9.298, 12.101], [5.834, 6.038, 9.856], [9.975, 9.379, 11.134], [9.264, 9.726, 7.385], [4.119, 4.121, 15.438], [0.203, 6.419, 13.493], [1.624, 3.633, 7.21], [1.199, 2.656, 12.476], [8.63, 2.969, 16.23], [5.227, 0.574, 5.949], [7.252, 8.894, 11.171], [0.638, 4.596, 6.346], [9.076, 2.615, 12.8], [5.017, 7.252, 7.562], [8.98, 8.019, 18.723], [3.52, 10.358, 11.773], [9.304, 4.631, 8.239], [4.519, 5.859, 5.412], [5.155, 7.275, 5.935], [0.322, 10.137, 7.429], [6.544, 8.898, 13.839], [2.094, 9.628, 11.563], [6.736, 7.377, 5.551], [3.346, 1.154, 12.83], [4.384, 8.617, 5.514], [4.37, 9.854, 8.06], [4.127, 0.668, 10.48], [9.918, 3.639, 10.682], [10.306, 3.479, 12.231], [8.979, 3.137, 6.088], [1.427, 6.575, 14.549], [10.008, 3.449, 9.124], [10.097, 2.961, 16.948], [3.817, 5.683, 15.784], [3.73, 2.937, 23.067], [1.949, 6.769, 20.374], [8.973, 1.526, 22.582], [3.732, 1.565, 24.542], [1.983, 4.055, 22.765], [2.848, 0.551, 18.662], [0.231, 2.94, 23.063], [7.211, 2.384, 20.857], [5.313, 1.561, 20.522], [0.468, 5.484, 16.86], [5.479, 1.526, 22.581], [3.728, 6.824, 24.513], [1.894, 3.133, 18.912], [0.146, 7.92, 20.871], [3.655, 0.234, 20.971], [1.985, 9.311, 22.753], [5.489, 6.539, 20.441], [8.749, 5.46, 18.479], [7.231, 4.385, 24.586], [1.957, 8.451, 19.125], [3.727, 4.382, 24.588], [0.234, 8.195, 23.034], [5.479, 5.533, 24.151], [8.979, 4.052, 22.771], [5.387, 2.92, 19.06], [3.736, 9.621, 24.572], [8.984, 0.27, 24.159], [0.11, 9.361, 18.692], [5.478, 4.053, 22.776], [0.233, 4.385, 24.58], [7.233, 8.191, 23.038], [3.737, 4.153, 19.027], [0.23, 6.825, 24.505], [5.476, 6.78, 22.559], [3.67, 2.817, 20.866], [9.01, 6.603, 20.299], [5.488, 9.309, 22.756], [1.983, 6.784, 22.555], [0.469, 8.082, 16.974], [3.74, 5.452, 20.611], [7.228, 1.567, 24.543], [0.235, 9.622, 24.572], [0.233, 1.566, 24.533], [9.203, 1.523, 20.476], [3.735, 8.192, 23.035], [7.228, 6.825, 24.514], [7.204, 3.985, 19.027], [3.72, 7.969, 20.956], [2.541, 5.856, 18.481], [8.623, 0.052, 19.188], [8.975, 6.781, 22.556], [7.237, 9.622, 24.577], [0.314, 5.512, 20.111], [6.668, 8.98, 17.075], [4.653, 0.614, 15.783], [1.982, 5.533, 24.144], [7.241, 5.423, 20.606], [7.228, 2.938, 23.069], [0.341, 2.622, 21.033], [3.792, 9.424, 19.476], [8.98, 5.532, 24.146], [5.504, 5.404, 18.6], [7.244, 8.008, 20.779], [5.486, 0.27, 24.16], [1.986, 1.528, 22.58], [0.114, 4.164, 18.453], [8.983, 9.31, 22.754], [1.986, 0.271, 24.158], [5.685, 10.492, 19.382], [2.025, 1.545, 20.387], [7.164, 9.173, 18.955], [3.386, 8.142, 16.673], [1.998, 6.786, 16.555], [8.644, 4.061, 15.075], [0.497, 0.116, 17.09], [8.426, 1.392, 15.764], [5.386, 7.065, 16.911], [9.074, 3.106, 19.325], [5.137, 3.045, 12.731], [3.741, 3.397, 16.847], [10.108, 0.056, 15.199], [8.872, 0.166, 13.504], [7.446, 5.414, 14.029], [0.661, 9.489, 13.705], [9.034, 6.896, 16.552], [0.613, 7.366, 12.226], [8.891, 9.212, 15.782], [7.384, 3.265, 17.218], [9.313, 6.744, 14.251], [5.293, 7.973, 18.995], [2.931, 1.296, 16.64], [1.467, 1.411, 14.827], [0.445, 0.273, 20.128], [6.609, 10.466, 15.285], [7.058, 6.39, 15.904]]}, "structure_after_r2SCAN": {"cell_angstrom": [10.5, 10.5, 30.0], "elements": "Si O Si Si Si O O Si O O Si O O O O O Si O Si O O O O Si O Si Si O O O O Si O O O Si Si Si O O O Si Si Si Si O Si O O O O O O Si O O Si O O O O O O O O O Si O O Si O O Hf Hf O O O O Hf O Hf O O O O O O O Hf O O O O Hf Hf O O O Hf Hf O O Hf Hf O O O Hf O O O O O O O Hf Hf O Hf O O O O O O O O Hf O Hf O Hf Hf O O Hf O Hf O Hf O Hf Hf O U O O O Ho O Ho O U O Ho O Ho O O O O O Ho O O Ho O", "tags": "00010100000110000111010101100011010000111011011010101100001101001110101121222121112211121121222212212221221122112221221111221112121121122122111111111111111111111111111", "positions_angstrom": [[4.517, 4.554, 6.403], [3.075, 4.313, 7.097], [4.161, 9.939, 6.421], [5.675, 5.438, 11.346], [8.043, 7.101, 6.486], [3.268, 3.167, 14.097], [4.951, 3.144, 5.747], [3.866, 0.668, 8.901], [1.1, 3.578, 8.763], [8.564, 9.489, 8.852], [5.426, 1.963, 6.764], [5.614, 3.964, 14.468], [6.814, 4.385, 11.908], [9.339, 2.092, 8.492], [1.422, 2.11, 6.656], [8.844, 5.83, 5.89], [1.598, 0.598, 7.237], [6.796, 1.423, 13.088], [2.319, 1.977, 13.442], [4.347, 4.596, 11.605], [9.036, 8.365, 6.548], [5.979, 6.765, 12.314], [6.899, 2.22, 7.329], [8.28, 1.134, 12.537], [2.257, 0.732, 8.715], [6.176, 8.411, 12.311], [8.541, 9.631, 10.49], [7.51, 6.721, 7.984], [4.508, 1.939, 8.118], [8.569, 0.456, 6.595], [8.265, 0.673, 10.971], [0.762, 8.836, 12.011], [5.689, 4.797, 7.51], [10.7, 4.731, 12.836], [2.621, 10.382, 6.201], [6.006, 6.187, 8.283], [9.541, 4.578, 6.605], [8.461, 1.982, 7.11], [4.727, 9.114, 11.955], [5.821, 6.027, 9.851], [10.035, 9.281, 11.05], [9.264, 9.726, 7.385], [4.203, 4.059, 15.236], [0.302, 6.274, 13.326], [1.624, 3.633, 7.21], [1.376, 2.506, 12.255], [8.74, 2.872, 16.008], [5.227, 0.574, 5.949], [7.327, 8.75, 11.166], [0.638, 4.596, 6.346], [9.342, 2.335, 12.799], [5.017, 7.252, 7.562], [9.056, 7.921, 18.454], [3.59, 10.203, 11.687], [9.304, 4.631, 8.239], [4.519, 5.859, 5.412], [5.155, 7.275, 5.935], [0.322, 10.137, 7.429], [6.503, 8.812, 13.805], [2.167, 9.482, 11.426], [6.736, 7.377, 5.551], [3.44, 0.959, 12.784], [4.384, 8.617, 5.514], [4.37, 9.854, 8.06], [4.19, 0.618, 10.464], [9.887, 3.573, 10.687], [10.451, 3.311, 12.163], [8.979, 3.137, 6.088], [1.546, 6.481, 14.353], [10.008, 3.449, 9.124], [10.218, 2.93, 16.7], [3.92, 5.636, 15.544], [3.841, 2.904, 22.796], [2.083, 6.708, 20.112], [9.084, 1.493, 22.311], [3.843, 1.531, 24.27], [2.093, 4.021, 22.494], [2.975, 0.497, 18.418], [0.342, 2.907, 22.791], [7.322, 2.339, 20.587], [5.426, 1.509, 20.263], [0.554, 5.47, 16.658], [5.589, 1.493, 22.31], [3.838, 6.791, 24.241], [2.011, 3.055, 18.636], [0.231, 7.922, 20.551], [3.766, 0.184, 20.718], [2.096, 9.278, 22.482], [5.599, 6.49, 20.182], [8.863, 5.385, 18.238], [7.341, 4.352, 24.315], [2.093, 8.369, 18.86], [3.838, 4.349, 24.316], [0.344, 8.161, 22.762], [5.589, 5.499, 23.88], [9.09, 4.018, 22.499], [5.498, 2.855, 18.799], [3.847, 9.587, 24.3], [9.094, 0.237, 23.888], [0.201, 9.237, 18.544], [5.589, 4.019, 22.504], [0.343, 4.352, 24.309], [7.344, 8.158, 22.766], [3.856, 4.088, 18.788], [0.34, 6.791, 24.234], [5.587, 6.746, 22.288], [3.778, 2.775, 20.599], [9.103, 6.534, 20.046], [5.598, 9.276, 22.485], [2.093, 6.751, 22.284], [0.586, 8.05, 16.729], [3.845, 5.41, 20.367], [7.338, 1.533, 24.272], [0.345, 9.589, 24.3], [0.343, 1.532, 24.261], [9.321, 1.466, 20.223], [3.845, 8.159, 22.764], [7.338, 6.792, 24.243], [7.31, 3.914, 18.789], [3.844, 7.926, 20.687], [2.642, 5.777, 18.235], [8.744, -0.044, 18.98], [9.085, 6.748, 22.285], [7.348, 9.588, 24.306], [0.422, 5.48, 19.876], [6.703, 8.959, 16.831], [4.684, 0.636, 15.615], [2.093, 5.499, 23.873], [7.349, 5.367, 20.36], [7.338, 2.905, 22.797], [0.457, 2.587, 20.754], [3.923, 9.379, 19.22], [9.091, 5.499, 23.875], [5.608, 5.354, 18.351], [7.343, 7.956, 20.518], [5.596, 0.237, 23.889], [2.097, 1.495, 22.309], [0.227, 4.099, 18.231], [9.093, 9.276, 22.483], [2.096, 0.237, 23.886], [5.819, 10.421, 19.171], [2.138, 1.492, 20.13], [7.273, 9.108, 18.697], [3.485, 8.106, 16.419], [2.11, 6.747, 16.34], [8.692, 3.918, 14.816], [0.584, 0.055, 16.929], [8.534, 1.279, 15.596], [5.491, 7.034, 16.662], [9.187, 3.041, 19.07], [5.234, 2.9, 12.609], [3.834, 3.369, 16.655], [10.2, -0.087, 15.076], [8.882, -0.095, 13.432], [7.504, 5.318, 13.877], [0.745, 9.337, 13.568], [9.148, 6.802, 16.357], [0.678, 7.214, 12.043], [9.007, 9.088, 15.717], [7.5, 3.173, 16.999], [9.401, 6.598, 14.06], [5.404, 7.908, 18.726], [2.963, 1.318, 16.461], [1.508, 1.304, 14.661], [0.562, 0.229, 19.883], [6.622, 10.457, 15.137], [7.175, 6.294, 15.739]]}, "notes_on_the_results": {"known_limit": "Where our DFT code holds a lanthanide's 4f shell in the core, it uses pslibrary's PAW files with an added f projector. That projector was set by agreement with VASP, so a repeat in VASP isn't wholly independent. "}, "run_times": ["melt and quench of 2 cells with the learned potential PET-MAD, 64 runs (167 atoms): 2,405 to 5,706 s each on 4 vCPUs (AMD EPYC, Intel Xeon).", "r²SCAN relaxation in our DFT code, 128 runs (167 atoms): 357 to 2,439 s each on 16 vCPUs (AMD EPYC, Intel Xeon).", "HSE06 single point in our DFT code, 4 runs (167 atoms): 671 to 1,507 s each on 16 vCPUs (AMD EPYC, Intel Xeon)."]}